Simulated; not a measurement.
{"formula": "K2NaInP2", "space_group": "Ibam", "property": "refractive index and optical absorption", "method": {"name": "r²SCAN+rVV10 by independent particles, moved to HSE06's gap, without excitons, local fields, phonons or spin–orbit coupling", "program": "dft", "known_error": "In our tests on 54 crystals with direct gaps over 1.2 eV, it missed the refractive index measured below the gap by 3% on average, while Abbe numbers were about a quarter too high, and absorption near the edge was often only half the measured."}, "notes": ["The onsets share the error of HSE06's gap. In our tests on 150 semiconductors to which it gave 1 to 4 eV, HSE06 missed the measured gap by 0.3 eV on average, and was up to about 1 eV too narrow in ionic ones.", "The remaining notes are on the crystal's structure and ground state.", "The gap in r²SCAN+rVV10 is typically 20 to 30% too narrow, by our tests."], "caution": "Some of these results are doubtful; see the notes after them.", "structure": {"cell": {"a": 6.591, "b": 14.84, "c": 6.591}, "sites": [["K", "8j", 0.2369, 0.1765, 0], ["Na", "4a", 0, 0, 0.25], ["In", "4b", 0.5, 0, 0.25], ["P", "8j", 0.2167, 0.4004, 0]], "relaxed_in": "r²SCAN+rVV10", "starting_structure": "a measured one from the Crystallography Open Database"}, "values": {"refractive_index_at_long_wavelengths": 2.53, "electronic_permittivity": 6.4, "refractive_index_at_589_nm": 2.97, "refractive_index_at_589_nm_by_polarisation": {"along a": 2.89, "along b": 2.91, "along c": 3.12}, "birefringence_at_long_wavelengths": 0.145, "birefringence_at_589_nm": 0.225, "abbe_number": null, "onset_of_direct_absorption_at_1_per_μm_eV": 2.04, "onset_above_band_gap_eV": 0.13, "onset_of_direct_absorption_at_10_per_μm_eV": 2.63, "direct_absorption_at_589_nm_per_μm": 1.8, "efficiency_of_an_ideal_solar_cell_0.5_μm_thick_by_direct_absorption_percent": 21.3}, "ground_state": {"method": "r²SCAN+rVV10", "program": "dft", "energy_above_hull_meV_per_atom": 0, "magnetic_order": "none"}, "notes_on_the_results": {"notes": ["Every transition is moved up by 0.30 eV, which makes the least direct gap 1.91 eV, as in HSE06. That is also its band gap.", "The transition across r²SCAN+rVV10's least direct gap, at Γ, is allowed: its Kane energy 2|p|²/m is 2.28 eV, as a mean over polarisations (6.8 along a, 0.00 along b and 0.00 along c). Another strong transition lies only 0.14 eV higher, and isn't counted.", "Some polarisation reaches 1 per μm at 1.93 eV, and at 2.18 eV all of them do, a spread of 0.25 eV. By axis, it is first reached at 1.93 eV along a, 2.18 eV along b and 2.07 eV along c.", "Up to 9 eV, the mean ε₂, smoothed, has a peak of 13 at 4.4 eV.", "Light of 589 nm lies above the direct gap, so the index there is the real part of a complex one, which we haven't tested and which can change fast with the wavelength. The mean index rises by 0.3486 from 656 to 486 nm, for an Abbe number of 5.7, which doesn't count, since the crystal absorbs at or near those wavelengths.", "Sunlight (AM1.5G) offers 16.9 mA/cm² above the band gap of 1.90 eV, of which a film 500 nm thick on a mirror, with no reflection at its front, absorbs 14.5. With only the radiative loss of a perfect absorber with that gap, a film's efficiency would be 21.3%."]}, "run_times": {"this_property": ["HSE06 single point with band energies (12 atoms, 32 k-points, bands at 5 k-points): 22 s on 16 vCPUs (AMD EPYC).", "r²SCAN+rVV10 single point with independent-particle optics, 2 runs (12 atoms, 72 k-points): 24 s (1 k-point for the optics, 22 empty bands) and 3.7 min (59 empty bands) on 4 vCPUs (AMD EPYC).", "Together these used 22 vCPU-minutes."]}}